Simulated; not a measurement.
{"formula": "Pu(OH)2Cl", "space_group": "P2_1/m", "property": "magnetic ground state among collinear orders", "method": {"name": "r²SCAN+U (U = 1 eV on Pu)", "program": "dft", "known_error": "Our tests don't give its error for the magnetic order of a compound of Np or Pu, and it can choose the wrong order, or give one to a crystal that really has none."}, "notes": ["The moments are spins alone, and a site's is that within a sphere whose radius is about 0.4 of its atom's shortest bond.", "The values with spin–orbit coupling rest on a further run, with no atom moved and the spins started along c. All the others leave it out. A small change in an actinide's spin doesn't show that the coupling matters little.", "The moments on plutonium are the spins alone, without the orbital moment, which opposes the spin and is usually as large or larger. The real moments on plutonium, and their order, may be quite different, or they may vanish. With five 5f electrons plutonium's real moment is about 1 μB at most, and with six it is zero, so a larger spin here doesn't mean a larger real moment.", "With spin–orbit coupling a gap in r²SCAN+U is usually too narrow, so it needn't be nearer the real one than the gap without."], "caution": "Some of these results are doubtful; see the notes after them.", "values": {"magnetic_order": "antiferromagnetic", "kind_of_order_is_decided_in_this_method": true, "net_moment_μB_per_formula_unit": 0.0, "site_moments_μB": {"Pu": [4.49, -4.49]}, "with_spin_orbit": {"sizes_of_spin_moments_μB": {"Pu": 4.32}}, "without_it_on_the_same_k_points": {"sizes_of_spin_moments_μB": {"Pu": 4.49}}, "list_of_orders": [{"order": "the ground state's order (spins opposed in none of the Pu–Pu pairs at 3.91 Å, all at 4.00 Å, all at 4.11 Å and none at 4.97 Å)", "energy_meV_per_magnetic_atom": -0.9}, {"order": "spins opposed in none of the Pu–Pu pairs at 3.91 Å, none at 4.00 Å, all at 4.11 Å and none at 4.97 Å", "energy_meV_per_magnetic_atom": -0.6}, {"order": "spins opposed in none of the Pu–Pu pairs at 3.91 Å, all at 4.00 Å, all at 4.11 Å and all at 4.97 Å", "energy_meV_per_magnetic_atom": -0.4}, {"order": "spins opposed in all of the Pu–Pu pairs at 3.91 Å, half at 4.00 Å, half at 4.11 Å and half at 4.97 Å", "energy_meV_per_magnetic_atom": -0.2}, {"order": "parallel spins", "energy_meV_per_magnetic_atom": 0}]}, "structure": {"cell": {"a": 6.206, "b": 3.909, "c": 6.857, "beta": 113.55}, "sites": [["Pu", "2e", 0.1838, 0.25, 0.3632], ["O", "2e", 0.0777, 0.25, 0.6648], ["O", "2e", 0.6039, 0.25, 0.4248], ["H", "2e", 0.2061, 0.25, 0.8035], ["H", "2e", 0.6147, 0.25, 0.2881], ["Cl", "2e", 0.7437, 0.25, 0.9447]], "relaxed_in": "r²SCAN+U (U = 1 eV on Pu)", "starting_structure": "a calculated one from the Open Quantum Materials Database"}, "ground_state": {"method": "r²SCAN+U", "program": "dft", "energy_above_hull_meV_per_atom": 0}, "notes_on_the_results": {"notes": ["By their coarse meshes of k-points, the list's energies can be several meV off.", "The lowest orders that were compared lie within 1 meV per magnetic atom of each other, so in this method the crystal would order only below about 10 K, if at all, unless other pairs of spins couple more strongly.", "Spins are parallel out to 3.91 Å, and opposed in all of the Pu–Pu pairs at 4.00 Å and in all at 4.11 Å. The spins form (001) layers 1.7 to 4.6 Å apart, two up and two down.", "This is the lowest state found from 12 collinear starts. The list's distances and energies, per Pu, are from rougher runs with fewer k-points, on the structure relaxed from parallel spins. With the full k-points, and relaxed only where that promised a gain, this state lies 0.9 meV per Pu below parallel spins. Relaxing this order promised next to no gain, so its structure is the one to which the parallel start relaxed. The list leaves out further states, from −0.2 up.", "The electrons with a U may settle in several states, and this is the lowest that a search found in this cell."]}}